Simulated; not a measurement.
{"formula": "Co3PdGa4", "space_group": "Pmmm", "property": "plasma frequency and Fermi velocity", "method": {"name": "r²SCAN", "program": "The DFT code and BoltzTraP2 26.3.1", "known_error": "In our tests on 28 metals, its plasma frequencies missed the measured ones by 13% in the median and were mostly too high, most of all in the magnets Fe and FeSn, at 1.7 and 2.6 times the measured."}, "notes": ["BoltzTraP2 interpolated the bands from 1176 irreducible k-points. The sums over the Fermi surface are at 300 K, without spin–orbit coupling. The plasma frequency is Drude's, unscreened. All electrons are taken to have one mean free path λ, which isn't calculated. Correlations that make electrons heavier are left out.", "These are the figures of the magnetic order that is given, and can change much with that order.", "The remaining notes are on the crystal's structure and ground state.", "r²SCAN puts the magnetic metals Cr, Fe and Co too low in energy beside many of their compounds, so one that has been made can seem unstable, most of all where that element is among its competing phases.", "r²SCAN can give a metal moments that are too large, or that the real one lacks, and can choose the wrong order."], "caution": "The crystal's structure or ground state is in some doubt; see the notes after the results.", "values": {"plasma_frequency_eV": 4.47, "rms_fermi_velocity_1e5_m_per_s": 6.05, "resistivity_times_mean_free_path_1e-16_ohm_m2": 15.7, "lowest_plasma_frequency_eV": 3.13, "highest_plasma_frequency_eV": 5.28, "resistivity_times_mean_free_path_along_best_axis_1e-16_ohm_m2": 11.1, "resistivity_times_mean_free_path_along_worst_axis_1e-16_ohm_m2": 33.1}, "structure": {"cell": {"a": 2.87, "b": 4.182, "c": 8.347}, "sites": [["Co", "1a", 0, 0, 0], ["Co", "2r", 0, 0.5, 0.2507], ["Pd", "1c", 0, 0, 0.5], ["Ga", "1f", 0.5, 0.5, 0], ["Ga", "1h", 0.5, 0.5, 0.5], ["Ga", "2s", 0.5, 0, 0.2348]], "relaxed_in": "r²SCAN", "starting_structure": "a calculated one from the Alexandria database"}, "ground_state": {"method": "r²SCAN", "program": "dft", "energy_above_hull_meV_per_atom": 55, "magnetic_order": "antiferromagnetic", "kind_of_order_is_decided_in_this_method": false}, "notes_on_the_results": {"notes": ["The plasma frequency is 5.28 eV along b, 4.73 along c and 3.13 along a, with a root mean square of 4.47. On their own k-mesh, these sums have 0.26 states per eV and atom at the Fermi level.", "The resistivity times λ is 11.1 × 10⁻¹⁶ Ω m² along b, 14.3 along c and 33.1 along a, with a harmonic mean of 15.7.", "The remaining notes are on the crystal's structure and ground state.", "The magnetic order is undecided, since the lowest states are too close to rank with confidence.", "Against the structure on which the magnetic orders were first compared, the lowest one's relaxation strains the crystal by up to 2.8%."]}, "run_times": {"this_property": ["r²SCAN single point with band energies, 9 runs (16 atoms, 480 k-points, spin-polarised): from 35 s (bands at 80 k-points) to 2.5 min (bands at 320 k-points) on 16 vCPUs (Intel Xeon), summing to 12 min.", "BoltzTraP2, band interpolation and Boltzmann transport, 4 runs (16 atoms, 14 bands): from 7 s (80 irreducible k-points) to 14 s (1,176 irreducible k-points) on 4 vCPUs (Intel Xeon), summing to 37 s.", "Together these used 3.2 vCPU-hours."]}}